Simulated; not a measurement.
{"formula": "K3Cd2Cl7", "space_group": "I4/mmm", "property": "Bader charges", "method": {"name": "r²SCAN+rVV10, with Bader's analysis of the density", "program": "our DFT code", "known_error": "In our tests on over 100 crystals, our DFT code's and VASP's mean charges of an element differed by 0.01 e in the median, and by about 0.3 e at most, in perchlorates, where our DFT code's match a calculation with all the electrons."}, "notes": ["A Bader charge is not an oxidation state: in a salt it's usually smaller, and in an alloy it also counts how the atoms share the space.", "Our own script averages the atoms' charges, and gives any maximum of the density on a bond between two like atoms of a non-metal or metalloid to those atoms.", "The remaining notes are on the crystal's structure and ground state.", "The gap of a halide in r²SCAN+rVV10 is typically 25 to 35% too narrow, by our tests."], "structure": {"cell": {"a": 5.159, "c": 25.542}, "sites": [["K", "2a", 0, 0, 0], ["K", "4e", 0, 0, 0.1789], ["Cd", "4e", 0, 0, 0.3973], ["Cl", "2b", 0, 0, 0.5], ["Cl", "4e", 0, 0, 0.2979], ["Cl", "8g", 0, 0.5, 0.0966]], "relaxed_in": "r²SCAN+rVV10", "starting_structure": "a calculated one from the Alexandria database"}, "values": {"mean_charges_e": {"K": 0.89, "Cd": 1.22, "Cl": -0.73}, "mean_basin_volumes_Å3": {"K": 23.3, "Cd": 15.0, "Cl": 33.2}}, "ground_state": {"method": "r²SCAN+rVV10", "program": "our DFT code", "energy_above_hull_meV_per_atom": 49, "magnetic_order": "none"}, "notes_on_the_results": {"notes": ["The basins leave out 2% of the cell, where the density is under 0.001 electrons per bohr³."]}, "run_times": {"this_property": ["Our DFT code, r²SCAN+rVV10 single point with Bader charges (12 atoms, 100 k-points): 40 s on 4 vCPUs (Intel Xeon)."]}}